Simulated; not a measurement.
{"subject": "Diffusion of Ni as an interstitial, at charge 0, along the Σ5 (210)[001] symmetric tilt boundary of Si (diamond)", "series": ["Interstitials diffusing along the Σ5 (210)[001] symmetric tilt boundary of Si (diamond), in which the moving element or its charge changes", "Diffusion of Ni as an interstitial, at charge 0, along grain boundaries of Si (diamond), in which the boundary changes"], "method": "Plane-wave PAW r²SCAN, at a cutoff of 480 eV, with no spin–orbit coupling, zero-point energy, tunnelling or entropy. The periodic cell has 144 sites and one defect, 10.2 Å from its images. Its size is fixed, as are the atoms at its second boundary, 14.6 Å away. The perfect crystal's cell has 216 sites, and meshes that are about as dense. A learned potential proposed the defect's forms and the hops between them, some of several atoms at once, within about 4.5 Å of the boundary. An optimiser of ours then relaxed on r²SCAN's forces the forms that might be lowest, and the forms and saddles of the lowest routes, aiming at 0.03 eV/Å, on 5 k-points and with a Gaussian smearing of 0.01 eV. Those runs had no spin. Hops in which atoms pass from site to site in a ring round the cell were left out. Each relaxed hop was traced from end to end, in steps that move no atom by more than about 0.7 Å, so a short one may have no points but its ends and its top. No frequencies were calculated. Each energy is a single point on 5 k-points, with a search for lower electronic states, extrapolated from a smearing of 0.01 eV. In the hybrids that search is the program's lighter one. The other methods are such single points on r²SCAN's deciding structures, on 5 k-points, scaled to their own volume of Si: HSE06 (360 eV, lengths × 0.999), DD-PBE0 (360 eV, lengths × 1.0024) and PBEsol (360 eV, lengths × 0.9978). Lengths, charges and moments are r²SCAN's. DD-PBE0 is a dielectric-dependent hybrid, whose share of exact exchange, 0.085, is one over r²SCAN's electronic permittivity of the host. Levels are means over the k-points, counted from the perfect crystal's valence edge. One with little share near the defect is the host's. A route is a chain of hops that carries Ni on without end, at least partly along the named direction, and its migration barrier is its highest point over that defect's lowest form. Each migration barrier counts from the lowest state in its own cell, so where the boundary binds the mover it can have a higher one than the crystal and still carry more.", "known_errors": "In random cases with a gap, a second search, twice as hard and on another potential, changed the easiest direction's value by 0.14 eV on average (10% of the mean value), and by over 0.1 eV in 2 of 12, and the other direction's by 0.05 eV on average (3% of the mean value), and by over 0.1 eV in 1 of 10. In tests, mostly of metals' grain boundaries, a new search in a cell of about twice the area changed the easiest direction's value by 0.15 eV on average (8% of the mean value), and by over 0.1 eV in 7 of 12, and the other direction's by 0.13 eV on average (6% of the mean value), and by over 0.1 eV in 3 of 11. One ordered boundary or interface at 0 K isn't a real one, which is more disordered and has many routes.", "lab_check": "Too few measurements could be compared to pass or fail our migration barriers in semiconductors. The mean error of r²SCAN was 1.39 eV for 5 activation energies of guests in polycrystalline Si, two of them of one guest (51% of their size, with 4 of ours too low). A dopant's measured one includes the cost of forming the defect that carries it, which a migration barrier doesn't. Counted instead from the dopant on its site, as we did only afterwards, As's two values are 30 and 33% too low.", "clean_boundary": {"method": "r²SCAN", "crystal": "diamond", "sigma": 5, "disorientation_deg": 36.87, "energy_J_m2": 0.424, "excess_volume_A": 0.03, "work_of_separation_J_m2": 2.96, "roomiest_hole_radius_A": 2.53, "roomiest_hole_radius_in_the_bulk_A": 2.36, "repeat_in_coincidence_cells": 1, "found_by": "A search of 1,396 trials on interatomic potentials, ranked by the learned PET-MAD, varied the grains' slide, the boundary's number of atoms and its repeat, at the crystal's composition. r²SCAN relaxed the lowest candidates, and this is the lowest of those that ended soundly, or the simplest that ties with it."}, "gap_of_the_perfect_crystal_eV": {"r²SCAN": 0.77, "HSE06": 1.14, "DD-PBE0": 0.99, "PBEsol": 0.47}, "in_the_perfect_crystal": [{"defect": "Ni as an interstitial", "searched": {"PET-MAD": {"starts": 47, "forms": 1, "paths": 4}, "r²SCAN": {"forms": 1, "paths": 1}}, "forms": [{"form": "A", "Ni": {"neighbours_A": {"Si": [2.29, 2.29, 2.29, 2.35, 2.36, 2.36]}, "next_atom_beyond_those_A": 3.21, "Voronoi_volume_A3": 15.1, "Bader_charge_e": -0.26}, "levels": {"r²SCAN": {"highest_filled": {"eV": -0.05, "share_near_the_defect": 0.23}, "lowest_empty": {"eV": 0.94, "share_near_the_defect": 0.07}}, "HSE06": {"highest_filled": {"eV": -0.05, "share_near_the_defect": 0.21}, "lowest_empty": {"eV": 1.31, "share_near_the_defect": 0.06}}}, "over_the_lowest_form_eV": {"r²SCAN": 0.0}}], "main_hops": [{"hop": 1, "between_forms": ["A", "A"], "atoms_that_move_A": [["Ni", 1.96]], "Ni_at_the_top": {"neighbours_A": {"Si": [2.33, 2.33, 2.46, 2.47, 2.52, 2.71, 2.72, 2.72, 2.72, 2.92]}, "next_atom_beyond_those_A": 4.33, "Voronoi_volume_A3": 14.7, "Bader_charge_e": -0.05}, "levels": {"r²SCAN": {"highest_filled": {"eV": -0.09, "share_near_the_defect": 0.23}, "lowest_empty": {"eV": 0.91, "share_near_the_defect": 0.13}}, "HSE06": {"highest_filled": {"eV": -0.11, "share_near_the_defect": 0.12}, "lowest_empty": {"eV": 1.3, "share_near_the_defect": 0.1}}}, "top_over_its_two_ends_eV": {"r²SCAN": [0.13, 0.13]}, "top_over_the_lowest_form_eV": {"r²SCAN": 0.13}}], "lowest_route_in_any_direction": {"hops_in_a_repeat": 2, "repeat_A": 3.85, "highest_hop": 1, "migration_barrier_eV": {"r²SCAN": 0.13, "HSE06": 0.13, "DD-PBE0": 0.1, "PBEsol": 0.05}}}], "at_the_boundary": [{"defect": "Ni as an interstitial", "searched": {"PET-MAD": {"starts": 116, "forms": 19, "paths": 352}, "r²SCAN": {"forms": 8, "paths": 7, "further_tops_looked_at": 35}}, "forms": [{"form": "A", "Ni": {"height_A": 2.01, "neighbours_A": {"Si": [2.3, 2.31, 2.31, 2.35, 2.35, 2.45]}, "next_atom_beyond_those_A": 3.29, "Voronoi_volume_A3": 16.1, "Bader_charge_e": -0.25}, "levels": {"r²SCAN": {"highest_filled": {"eV": -0.18, "share_near_the_defect": 0.46}, "lowest_empty": {"eV": 1.07, "share_near_the_defect": 0.09}}, "HSE06": {"highest_filled": {"eV": -0.19, "share_near_the_defect": 0.41}, "lowest_empty": {"eV": 1.44, "share_near_the_defect": 0.08}}}, "over_the_lowest_form_eV": {"r²SCAN": 0.0}}, {"form": "B", "Ni": {"height_A": 2.04, "neighbours_A": {"Si": [2.26, 2.28, 2.28, 2.3, 2.33, 2.38]}, "next_atom_beyond_those_A": 3.45, "Voronoi_volume_A3": 16.1, "Bader_charge_e": -0.34}, "levels": {"r²SCAN": {"highest_filled": {"eV": -0.16, "share_near_the_defect": 0.47}, "lowest_empty": {"eV": 1.07, "share_near_the_defect": 0.09}}}, "over_the_lowest_form_eV": {"r²SCAN": 0.06}}, {"form": "C", "Ni": {"height_A": 2.38, "neighbours_A": {"Si": [2.27, 2.29, 2.29, 2.34, 2.38, 2.48]}, "next_atom_beyond_those_A": 3.11, "Voronoi_volume_A3": 15.9, "Bader_charge_e": -0.25}, "levels": {"r²SCAN": {"highest_filled": {"eV": -0.17, "share_near_the_defect": 0.42}, "lowest_empty": {"eV": 1.06, "share_near_the_defect": 0.11}}}, "over_the_lowest_form_eV": {"r²SCAN": 0.08}}, {"form": "D", "Ni": {"height_A": 2.84, "neighbours_A": {"Si": [2.26, 2.31, 2.31, 2.32, 2.33, 2.43]}, "next_atom_beyond_those_A": 3.16, "Voronoi_volume_A3": 15.0, "Bader_charge_e": -0.28}, "levels": {"r²SCAN": {"highest_filled": {"eV": -0.17, "share_near_the_defect": 0.5}, "lowest_empty": {"eV": 1.07, "share_near_the_defect": 0.09}}}, "over_the_lowest_form_eV": {"r²SCAN": 0.16}}, {"form": "E", "Ni": {"height_A": 0.39, "neighbours_A": {"Si": [2.21, 2.32, 2.36, 2.38, 2.42, 2.54, 2.61]}, "next_atom_beyond_those_A": 3.25, "Voronoi_volume_A3": 15.2, "Bader_charge_e": -0.26}, "levels": {"r²SCAN": {"highest_filled": {"eV": -0.28, "share_near_the_defect": 0.39}, "lowest_empty": {"eV": 1.02, "share_near_the_defect": 0.15}}}, "over_the_lowest_form_eV": {"r²SCAN": 0.2}}, {"form": "F", "Ni": {"height_A": 4.23, "neighbours_A": {"Si": [2.29, 2.3, 2.3, 2.35, 2.37, 2.42]}, "next_atom_beyond_those_A": 3.04, "Voronoi_volume_A3": 15.0}, "levels": {"r²SCAN": {"highest_filled": {"eV": -0.17, "share_near_the_defect": 0.43}, "lowest_empty": {"eV": 1.05, "share_near_the_defect": 0.13}}}, "over_the_lowest_form_eV": {"r²SCAN": 0.22}}, {"form": "G", "Ni": {"height_A": 0.0, "neighbours_A": {"Si": [2.42, 2.5, 2.5, 2.52, 2.53, 2.55, 2.56]}, "next_atom_beyond_those_A": 3.44, "Voronoi_volume_A3": 17.3, "Bader_charge_e": -0.04}, "levels": {"r²SCAN": {"highest_filled": {"eV": -0.1, "share_near_the_defect": 0.53}, "lowest_empty": {"eV": 1.05, "share_near_the_defect": 0.12}}}, "over_the_lowest_form_eV": {"r²SCAN": 0.22}}], "main_hops": [{"hop": 1, "between_forms": ["B", "D"], "atoms_that_move_A": [["Ni", 1.82]], "Ni_at_the_top": {"height_A": 2.78, "neighbours_A": {"Si": [2.28, 2.41, 2.42, 2.46, 2.5, 2.52, 2.61, 2.82, 2.92]}, "next_atom_beyond_those_A": 3.06, "Voronoi_volume_A3": 14.5, "Bader_charge_e": -0.11}, "levels": {"r²SCAN": {"highest_filled": {"eV": -0.17, "share_near_the_defect": 0.55}, "lowest_empty": {"eV": 1.07, "share_near_the_defect": 0.13}}}, "top_over_its_two_ends_eV": {"r²SCAN": [0.18, 0.09]}, "top_over_the_lowest_form_eV": {"r²SCAN": 0.24}}, {"hop": 2, "between_forms": ["A", "D"], "atoms_that_move_A": [["Ni", 2.47]], "Ni_at_the_top": {"height_A": 2.7, "neighbours_A": {"Si": [2.27, 2.35, 2.36, 2.4, 2.45, 2.64, 2.74, 2.86]}, "next_atom_beyond_those_A": 2.95, "Voronoi_volume_A3": 14.6, "Bader_charge_e": -0.14}, "levels": {"r²SCAN": {"highest_filled": {"eV": -0.21, "share_near_the_defect": 0.5}, "lowest_empty": {"eV": 1.08, "share_near_the_defect": 0.12}}}, "top_over_its_two_ends_eV": {"r²SCAN": [0.28, 0.12]}, "top_over_the_lowest_form_eV": {"r²SCAN": 0.28}}, {"hop": 3, "between_forms": ["E", "E"], "atoms_that_move_A": [["Ni", 1.22]], "Ni_at_the_top": {"height_A": 0.02, "neighbours_A": {"Si": [2.28, 2.29, 2.51, 2.53, 2.6, 2.61, 2.82]}, "next_atom_beyond_those_A": 2.86, "Voronoi_volume_A3": 16.2, "Bader_charge_e": -0.13}, "levels": {"r²SCAN": {"highest_filled": {"eV": -0.16, "share_near_the_defect": 0.53}, "lowest_empty": {"eV": 0.98, "share_near_the_defect": 0.23}}, "HSE06": {"highest_filled": {"eV": -0.24, "share_near_the_defect": 0.39}, "lowest_empty": {"eV": 1.38, "share_near_the_defect": 0.2}}}, "top_over_its_two_ends_eV": {"r²SCAN": [0.15, 0.15]}, "top_over_the_lowest_form_eV": {"r²SCAN": 0.35}}, {"hop": 4, "between_forms": ["C", "F"], "atoms_that_move_A": [["Ni", 2.0]], "Ni_at_the_top": {"height_A": 3.52, "neighbours_A": {"Si": [2.31, 2.32, 2.4, 2.43, 2.49, 2.61, 2.75, 2.82, 2.88]}, "next_atom_beyond_those_A": 3.04, "Voronoi_volume_A3": 14.7, "Bader_charge_e": -0.1}, "levels": {"r²SCAN": {"highest_filled": {"eV": -0.19, "share_near_the_defect": 0.52}, "lowest_empty": {"eV": 1.05, "share_near_the_defect": 0.2}}, "HSE06": {"highest_filled": {"eV": -0.24, "share_near_the_defect": 0.41}, "lowest_empty": {"eV": 1.44, "share_near_the_defect": 0.15}}}, "top_over_its_two_ends_eV": {"r²SCAN": [0.3, 0.17]}, "top_over_the_lowest_form_eV": {"r²SCAN": 0.38}}, {"hop": 5, "between_forms": ["E", "G"], "atoms_that_move_A": [["Ni", 2.92]], "Ni_at_the_top": {"height_A": 0.29, "neighbours_A": {"Si": [2.18, 2.23, 2.28, 2.34]}, "next_atom_beyond_those_A": 2.87, "Voronoi_volume_A3": 18.0, "Bader_charge_e": -0.33}, "levels": {"r²SCAN": {"highest_filled": {"eV": -0.27, "share_near_the_defect": 0.45}, "lowest_empty": {"eV": 1.05, "share_near_the_defect": 0.19}}, "HSE06": {"highest_filled": {"eV": -0.31, "share_near_the_defect": 0.29}, "lowest_empty": {"eV": 1.43, "share_near_the_defect": 0.15}}}, "top_over_its_two_ends_eV": {"r²SCAN": [0.2, 0.18]}, "top_over_the_lowest_form_eV": {"r²SCAN": 0.39}}, {"hop": 6, "between_forms": ["F", "B"], "atoms_that_move_A": [["Ni", 3.6]], "Ni_at_the_top": {"height_A": 3.64, "neighbours_A": {"Si": [2.26, 2.34, 2.35, 2.42, 2.49, 2.69, 2.75, 2.91, 2.96, 2.99]}, "next_atom_beyond_those_A": 4.14, "Voronoi_volume_A3": 14.8, "Bader_charge_e": -0.13}, "levels": {"r²SCAN": {"highest_filled": {"eV": -0.19, "share_near_the_defect": 0.52}, "lowest_empty": {"eV": 1.05, "share_near_the_defect": 0.19}}, "HSE06": {"highest_filled": {"eV": -0.24, "share_near_the_defect": 0.41}, "lowest_empty": {"eV": 1.43, "share_near_the_defect": 0.16}}}, "top_over_its_two_ends_eV": {"r²SCAN": [0.2, 0.35]}, "top_over_the_lowest_form_eV": {"r²SCAN": 0.41}}], "lowest_route_along_[001]": {"hops_in_a_repeat": 3, "repeat_A": {"[001]": 5.44, "[1-20]": 0.0}, "highest_hop": 5, "migration_barrier_eV": {"r²SCAN": 0.39, "HSE06": 0.36, "DD-PBE0": 0.36, "PBEsol": 0.34}}, "lowest_route_along_[1-20]": {"hops_in_a_repeat": 5, "repeat_A": {"[001]": 2.72, "[1-20]": 6.09}, "highest_hop": 6, "migration_barrier_eV": {"r²SCAN": 0.41, "HSE06": 0.42, "DD-PBE0": 0.38, "PBEsol": 0.34}}}], "result": {"in the perfect crystal": {"migration_barrier_eV": {"r²SCAN": 0.13, "HSE06": 0.13, "DD-PBE0": 0.1, "PBEsol": 0.05}}, "along [001]": {"migration_barrier_eV": {"r²SCAN": 0.39, "HSE06": 0.36, "DD-PBE0": 0.36, "PBEsol": 0.34}}, "along [1-20]": {"migration_barrier_eV": {"r²SCAN": 0.41, "HSE06": 0.42, "DD-PBE0": 0.38, "PBEsol": 0.34}}, "segregation_energy_eV_negative_if_bound": {"r²SCAN": -0.3, "HSE06": -0.3, "DD-PBE0": -0.3, "PBEsol": -0.3}, "easiest_top_over_the_lowest_state_in_the_perfect_crystal_eV": {"r²SCAN": 0.09, "HSE06": 0.06, "DD-PBE0": 0.06, "PBEsol": 0.04}, "easiest_direction_less_the_perfect_crystal_eV": {"r²SCAN": 0.27, "HSE06": 0.22, "DD-PBE0": 0.26, "PBEsol": 0.29}, "agreement": "The methods agree on the sign. In r²SCAN, HSE06, DD-PBE0 and PBEsol the migration barrier is higher along the boundary. They span 0.07 eV, or 24% of the largest.", "with_the_segregation_energy_counted": {"about": "That difference plus the segregation energy is the change in the activation energy of the flux that this defect carries, while it's dilute and in equilibrium with the perfect crystal. A strongly bound one soon fills its sites, and then gains less. Another defect may carry more.", "easiest_direction_less_the_perfect_crystal_eV": {"r²SCAN": -0.04, "HSE06": -0.08, "DD-PBE0": -0.04, "PBEsol": 0.0}, "agreement": "In HSE06 that flux has a lower activation energy along the boundary. In r²SCAN, DD-PBE0 and PBEsol the difference is within 0.05 eV of zero. They span 0.08 eV, or 100% of the largest."}, "log10_rates": {"about": "The common logarithm of (kT/h) exp(−E/kT), per second, with that migration barrier as E. The prefactor is assumed, and entropies and correlation are left out, so it may be off by a few powers of ten. It's for a defect that is already there.", "at_400_C": {"easiest direction": {"r²SCAN": 10.2, "HSE06": 10.5, "DD-PBE0": 10.5, "PBEsol": 10.6, "spread": 0.4}, "perfect crystal": {"r²SCAN": 12.2, "HSE06": 12.2, "DD-PBE0": 12.4, "PBEsol": 12.8, "spread": 0.6}}, "at_1000_C": {"easiest direction": {"r²SCAN": 11.9, "HSE06": 12.0, "DD-PBE0": 12.0, "PBEsol": 12.1, "spread": 0.2}, "perfect crystal": {"r²SCAN": 12.9, "HSE06": 12.9, "DD-PBE0": 13.0, "PBEsol": 13.2, "spread": 0.3}}}}, "structures": {"of": "Ni as an interstitial, at the boundary, relaxed in r²SCAN", "cell_A": [[8.1664, 6.0868, 0.0], [-8.1664, 6.0868, 0.0], [0.0, 0.0, 29.2771]], "boundary_at_z_A": 14.64, "symbols": "Si Si Si Si Si Si Si Si Si Si Si Si Si Si Si Si Si Si Si Si Si Si Si Si Si Si Si Si Si Si Si Si Si Si Si Si Si Si Si Si Si Si Si Si Si Si Si Si Si Si Si Si Si Si Si Si Si Si Si Si Si Si Si Si Si Si Si Si Si Si Si Si Si Si Si Si Si Si Si Si Si Si Si Si Si Si Si Si Si Si Si Si Si Si Si Si Si Si Si Si Si Si Si Si Si Si Si Si Si Si Si Si Si Si Si Si Si Si Si Si Si Si Si Si Si Si Si Si Si Si Si Si Si Si Si Si Si Si Si Si Si Si Si Si Ni", "lowest_form_A": [[2.72, 2.88, 0.0], [-0.91, 4.26, 0.76], [0.48, 0.05, 1.11], [1.75, 1.85, 1.86], [3.69, 1.85, 27.41], [4.97, 0.05, 28.17], [0.91, 4.26, 28.52], [0.0, 8.96, 0.0], [-3.63, 10.34, 0.76], [-2.25, 6.14, 1.11], [-0.97, 7.94, 1.86], [0.97, 7.94, 27.41], [2.25, 6.14, 28.17], [-1.81, 10.34, 28.52], [5.44, 8.96, 0.0], [1.81, 10.34, 0.76], [3.2, 6.14, 1.11], [4.47, 7.94, 1.86], [6.42, 7.94, 27.41], [7.69, 6.14, 28.17], [3.63, 10.34, 28.52], [0.38, 3.62, 2.58], [1.78, 5.49, 2.95], [3.14, 1.21, 3.65], [-0.99, 3.03, 4.37], [3.1, 4.89, 4.83], [1.76, 0.6, 5.47], [0.4, 2.41, 6.16], [1.75, 4.28, 6.67], [3.1, -0.0, 7.31], [4.47, 1.8, 7.96], [3.12, 3.66, 8.48], [-0.96, 5.49, 9.17], [0.38, 1.19, 9.8], [1.73, 3.06, 10.27], [0.44, 4.89, 10.99], [4.49, 0.62, 11.67], [3.1, 2.48, 12.06], [-0.95, 4.24, 12.77], [-2.28, 6.0, 13.52], [1.82, 1.84, 13.88], [0.02, 3.23, 14.65], [3.64, 1.83, 15.4], [2.25, 6.04, 15.75], [0.98, 4.24, 16.52], [2.35, 2.47, 17.23], [0.95, 0.6, 17.6], [-0.42, 4.88, 18.29], [3.71, 3.06, 19.01], [-0.38, 1.2, 19.48], [0.96, 5.49, 20.12], [2.32, 3.67, 20.79], [0.97, 1.81, 21.32], [2.34, 0.0, 21.96], [-1.75, 4.29, 22.61], [-0.41, 2.42, 23.13], [3.68, 0.6, 23.8], [2.34, 4.89, 24.44], [0.98, 3.03, 24.91], [2.3, 1.21, 25.63], [-1.78, 5.49, 26.33], [-0.38, 3.62, 26.7], [-2.35, 9.7, 2.58], [-0.95, 11.58, 2.95], [0.42, 7.29, 3.65], [-3.71, 9.11, 4.36], [0.38, 10.98, 4.83], [-0.96, 6.69, 5.47], [-2.32, 8.5, 6.15], [-0.98, 10.37, 6.67], [0.38, 6.08, 7.32], [1.75, 7.88, 7.96], [0.39, 9.74, 8.48], [-3.69, 11.56, 9.16], [-2.35, 7.28, 9.79], [-1.0, 9.14, 10.26], [-2.31, 10.95, 10.99], [1.79, 6.69, 11.68], [0.35, 8.54, 12.05], [-3.7, 10.32, 12.78], [-4.97, 12.11, 13.53], [-0.93, 7.89, 13.87], [-2.72, 9.3, 14.64], [0.92, 7.91, 15.37], [-0.47, 12.13, 15.76], [-1.74, 10.32, 16.5], [-0.36, 8.56, 17.2], [-1.77, 6.69, 17.59], [-3.14, 10.97, 18.29], [0.99, 9.14, 19.0], [-3.1, 7.28, 19.47], [-1.76, 11.57, 20.11], [-0.4, 9.76, 20.79], [-1.75, 7.89, 21.31], [-0.38, 6.09, 21.96], [-4.47, 10.37, 22.61], [-3.13, 8.5, 23.13], [0.96, 6.69, 23.8], [-0.38, 10.98, 24.44], [-1.74, 9.12, 24.91], [-0.42, 7.3, 25.63], [-4.5, 11.58, 26.32], [-3.1, 9.7, 26.7], [3.1, 9.7, 2.58], [4.5, 11.58, 2.95], [5.86, 7.29, 3.65], [1.74, 9.12, 4.37], [5.82, 10.98, 4.84], [4.48, 6.69, 5.47], [3.13, 8.5, 6.15], [4.48, 10.36, 6.68], [5.83, 6.09, 7.32], [7.19, 7.9, 7.97], [5.85, 9.77, 8.51], [1.74, 11.56, 9.13], [3.11, 7.28, 9.8], [4.45, 9.14, 10.29], [3.11, 11.02, 10.95], [7.23, 6.65, 11.69], [5.88, 8.54, 12.04], [1.69, 10.32, 12.75], [0.49, 12.13, 13.55], [4.56, 7.87, 13.92], [2.74, 9.3, 14.64], [6.38, 7.94, 15.42], [4.96, 12.12, 15.75], [3.7, 10.32, 16.51], [5.08, 8.57, 17.23], [3.68, 6.69, 17.59], [2.3, 10.97, 18.3], [6.43, 9.15, 19.02], [2.35, 7.28, 19.47], [3.69, 11.57, 20.12], [5.04, 9.76, 20.8], [3.69, 7.89, 21.31], [5.06, 6.09, 21.96], [0.97, 10.37, 22.6], [2.32, 8.5, 23.13], [6.4, 6.69, 23.8], [5.07, 10.98, 24.45], [3.71, 9.12, 24.91], [5.02, 7.3, 25.63], [0.94, 11.58, 26.32], [2.35, 9.7, 26.7], [-4.27, 3.55, 12.62]], "top_of_the_easiest_route_A": [[2.72, 2.88, 0.0], [-0.91, 4.26, 0.76], [0.48, 0.05, 1.11], [1.75, 1.85, 1.86], [3.69, 1.85, 27.41], [4.97, 0.05, 28.17], [0.91, 4.26, 28.52], [0.0, 8.96, 0.0], [-3.63, 10.34, 0.76], [-2.25, 6.14, 1.11], [-0.97, 7.94, 1.86], [0.97, 7.94, 27.41], [2.25, 6.14, 28.17], [-1.81, 10.34, 28.52], [5.44, 8.96, 0.0], [1.81, 10.34, 0.76], [3.2, 6.14, 1.11], [4.47, 7.94, 1.86], [6.42, 7.94, 27.41], [7.69, 6.14, 28.17], [3.63, 10.34, 28.52], [0.38, 3.62, 2.58], [1.78, 5.49, 2.95], [3.15, 1.21, 3.64], [-0.98, 3.03, 4.36], [3.11, 4.89, 4.83], [1.77, 0.6, 5.47], [0.41, 2.42, 6.15], [1.76, 4.28, 6.66], [3.11, 0.0, 7.31], [4.49, 1.81, 7.93], [3.14, 3.67, 8.47], [-0.95, 5.49, 9.15], [0.39, 1.19, 9.8], [1.76, 3.05, 10.25], [0.46, 4.88, 10.96], [4.49, 0.61, 11.6], [3.1, 2.48, 12.05], [-0.94, 4.22, 12.72], [-2.32, 5.95, 13.42], [1.8, 1.84, 13.87], [-0.01, 3.23, 14.63], [3.6, 1.88, 15.42], [2.27, 6.03, 15.75], [0.96, 4.25, 16.5], [2.32, 2.49, 17.24], [0.93, 0.6, 17.6], [-0.42, 4.87, 18.3], [3.7, 3.06, 19.02], [-0.38, 1.18, 19.49], [0.96, 5.48, 20.13], [2.31, 3.67, 20.81], [0.97, 1.8, 21.32], [2.33, -0.01, 21.97], [-1.76, 4.28, 22.61], [-0.41, 2.41, 23.13], [3.68, 0.6, 23.82], [2.34, 4.89, 24.45], [0.98, 3.03, 24.91], [2.3, 1.21, 25.64], [-1.78, 5.49, 26.33], [-0.38, 3.62, 26.7], [-2.34, 9.71, 2.58], [-0.94, 11.58, 2.95], [0.43, 7.3, 3.64], [-3.71, 9.12, 4.35], [0.38, 10.98, 4.83], [-0.95, 6.69, 5.46], [-2.31, 8.51, 6.12], [-0.97, 10.37, 6.67], [0.39, 6.09, 7.31], [1.76, 7.89, 7.96], [0.41, 9.75, 8.48], [-3.68, 11.57, 9.16], [-2.33, 7.29, 9.76], [-0.97, 9.14, 10.28], [-2.29, 10.96, 10.98], [1.79, 6.69, 11.69], [0.37, 8.54, 12.09], [-3.69, 10.33, 12.77], [-4.94, 12.15, 13.53], [-0.98, 7.85, 13.88], [-2.74, 9.29, 14.64], [0.84, 7.85, 15.42], [-0.48, 12.13, 15.75], [-1.76, 10.32, 16.5], [-0.39, 8.56, 17.25], [-1.76, 6.68, 17.64], [-3.15, 10.96, 18.3], [0.97, 9.14, 19.03], [-3.12, 7.28, 19.5], [-1.77, 11.56, 20.12], [-0.42, 9.75, 20.81], [-1.77, 7.88, 21.33], [-0.39, 6.08, 21.97], [-4.48, 10.37, 22.62], [-3.14, 8.5, 23.14], [0.96, 6.69, 23.81], [-0.39, 10.98, 24.45], [-1.74, 9.11, 24.92], [-0.42, 7.29, 25.63], [-4.5, 11.58, 26.33], [-3.1, 9.7, 26.7], [3.1, 9.71, 2.58], [4.5, 11.58, 2.95], [5.87, 7.3, 3.65], [1.74, 9.12, 4.37], [5.83, 10.98, 4.83], [4.49, 6.69, 5.47], [3.14, 8.5, 6.15], [4.48, 10.37, 6.67], [5.83, 6.09, 7.32], [7.2, 7.89, 7.96], [5.86, 9.76, 8.48], [1.76, 11.57, 9.14], [3.11, 7.28, 9.8], [4.46, 9.15, 10.26], [3.13, 10.96, 10.96], [7.23, 6.67, 11.67], [5.84, 8.55, 12.04], [1.78, 10.34, 12.8], [0.48, 12.13, 13.53], [4.56, 7.97, 13.89], [2.65, 9.22, 14.7], [6.36, 7.94, 15.41], [4.9, 12.18, 15.89], [3.69, 10.29, 16.58], [5.08, 8.54, 17.25], [3.67, 6.68, 17.61], [2.27, 10.96, 18.31], [6.43, 9.14, 19.03], [2.34, 7.28, 19.48], [3.67, 11.56, 20.13], [5.03, 9.76, 20.8], [3.69, 7.89, 21.32], [5.05, 6.08, 21.96], [0.96, 10.36, 22.61], [2.31, 8.5, 23.13], [6.4, 6.69, 23.81], [5.06, 10.98, 24.45], [3.7, 9.11, 24.91], [5.02, 7.29, 25.63], [0.94, 11.58, 26.33], [2.34, 9.7, 26.7], [-4.03, 4.76, 14.35]]}, "run_times": ["search for forms and paths on the learned potential PET-MAD (145 atoms): 8,105 s on 16 vCPUs (AMD EPYC 9755).", "r²SCAN relaxations of forms, paths and saddles in the DFT code, 11 runs (145 atoms): 25 to 171 s each on one H100.", "search for forms and paths on the learned potential PET-MAD, 9 runs (145 to 217 atoms): 2 to 899 s each on 8 vCPUs (AMD EPYC 9755).", "force constants on the learned potential PET-MAD, from which DFT's optimiser starts, 3 runs (145 atoms): 44 to 151 s each on 8 vCPUs (AMD EPYC 9755).", "r²SCAN single point, with a search for lower electronic states, in the DFT code, in which at least one calculation stopped for want of memory: 864 s on 8 vCPUs (AMD EPYC 9755).", "r²SCAN single point, with a search for lower electronic states, in the DFT code, 3 runs (145 to 217 atoms): 16 to 21 s each on one H100.", "r²SCAN single point, with a search for lower electronic states, in the DFT code, 13 runs (144 to 145 atoms): 408 to 1,470 s each on 8 vCPUs (AMD EPYC 9755).", "HSE06 stresses of the perfect crystal, for its lattice, in the DFT code (2 atoms): 7 s on 16 vCPUs (AMD EPYC).", "HSE06 single point, with a search for lower electronic states, in the DFT code, 8 runs (144 to 217 atoms): 20 to 44 s each on one H100.", "r²SCAN electronic permittivity of the perfect crystal (2 atoms): 3 s on 16 vCPUs (AMD EPYC).", "DD-PBE0 stresses of the perfect crystal, for its lattice, in the DFT code (2 atoms): 12 s on 16 vCPUs (AMD EPYC).", "DD-PBE0 single point, with a search for lower electronic states, in the DFT code, 9 runs (144 to 217 atoms): 20 to 42 s each on one H100.", "PBEsol stresses of the perfect crystal, for its lattice, in the DFT code (2 atoms): 3 s on 16 vCPUs (AMD EPYC).", "PBEsol single point, with a search for lower electronic states, in the DFT code, 6 runs (144 to 145 atoms): 271 to 380 s each on 8 vCPUs (AMD EPYC 9755).", "r²SCAN band edges of the perfect crystal (2 atoms): 2 s on 16 vCPUs (AMD EPYC 9755).", "HSE06 band edges of the perfect crystal (2 atoms): 5 s on 16 vCPUs (AMD EPYC).", "DD-PBE0 band edges of the perfect crystal (2 atoms): 5 s on 16 vCPUs (AMD EPYC).", "PBEsol band edges of the perfect crystal (2 atoms): 4 s on 16 vCPUs (AMD EPYC).", "r²SCAN relaxations of forms, paths and saddles in the DFT code, 2 runs (217 atoms): 620 to 1,121 s each on 16 vCPUs (AMD EPYC 9755).", "PBEsol single point, with a search for lower electronic states, in the DFT code, 3 runs (216 to 217 atoms): 13 to 14 s each on one H100.", "r²SCAN single point, with a search for lower electronic states, in the DFT code (216 atoms): 492 s on 16 vCPUs (AMD EPYC 9755).", "HSE06 single point, with a search for lower electronic states, in the DFT code (216 atoms): 28 s on one H200."]}